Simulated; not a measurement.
{"formula": "Ti3VIr2", "space_group": "Pmmm", "property": "magnetic ground state among collinear orders", "method": {"name": "r²SCAN", "program": "dft", "known_error": "On metals of V to Ni other than oxides and halides in our tests, it told rightly whether a magnet has a net moment or is an antiferromagnet in 82 of 96, made strong magnets' net moments 14% too large on average, and gave moments to 13 of 22 that have no magnetic order. Its competing phases and elements may have used any of our builds. Put on one zero, their energies agreed within 0.13 meV per atom in nine of ten, but about one magnetic run in fifty ended in another state."}, "notes": ["The moments are spins alone, and a site's is that within a sphere whose radius is about 0.4 of its atom's shortest bond.", "The values with spin–orbit coupling rest on a further run, with no atom moved and the spins started along c. All the others leave it out.", "Plain r²SCAN's moments in the antiferromagnetic metals that we tested were about right where the measured ones are large, but 1 to 2 μB too high where those are about 2 μB or less. Plain r²SCAN also gives moments, small or large, to many metals that have no magnetic order."], "caution": "Some of these results are doubtful; see the notes after them.", "values": {"magnetic_order": "antiferromagnetic", "kind_of_order_is_decided_in_this_method": true, "net_moment_μB_per_formula_unit": 0.0, "site_moments_μB": {"V": [1.26, -1.26]}, "with_spin_orbit": {"sizes_of_spin_moments_μB": {"V": 1.26}}, "without_it_on_the_same_k_points": {"sizes_of_spin_moments_μB": {"V": 1.27}}, "list_of_orders": [{"order": "spins opposed in half of the V–V pairs at 3.08 Å, half at 4.36 Å and all at 9.39 Å", "energy_meV_per_magnetic_atom": -22}, {"order": "spins opposed in half of the V–V pairs at 3.08 Å, half at 4.36 Å and none at 9.39 Å", "energy_meV_per_magnetic_atom": -21}, {"order": "spins opposed in half of the V–V pairs at 3.08 Å, half at 4.36 Å and half at 9.39 Å", "energy_meV_per_magnetic_atom": -21}, {"order": "spins opposed in none of the V–V pairs at 3.08 Å, none at 4.36 Å and all at 9.39 Å (1.0 μB on V)", "energy_meV_per_magnetic_atom": -9.3}, {"order": "spins opposed in all of the V–V pairs at 3.08 Å, none at 4.36 Å and all at 9.39 Å (0.9 μB on V)", "energy_meV_per_magnetic_atom": -0.9}, {"order": "parallel spins (1.0 μB on V)", "energy_meV_per_magnetic_atom": 0}, {"order": "the ground state's order (spins opposed in half of the V–V pairs at 3.08 Å, all at 4.36 Å and all at 9.39 Å)", "energy_meV_per_magnetic_atom": 0.7}]}, "structure": {"cell": {"a": 2.998, "b": 3.229, "c": 9.261}, "sites": [["Ti", "1a", 0, 0, 0], ["Ti", "2q", 0, 0, 0.3337], ["V", "1h", 0.5, 0.5, 0.5], ["Ir", "2t", 0.5, 0.5, 0.1632]], "relaxed_in": "r²SCAN", "starting_structure": "a calculated one from the Alexandria database"}, "ground_state": {"method": "r²SCAN", "program": "dft", "energy_above_hull_meV_per_atom": 101}, "notes_on_the_results": {"notes": ["By their coarse meshes of k-points, the list's energies can be several meV off.", "The crystal's relaxation began in space group P4/mmm with 6 atoms in the primitive cell, and didn't keep that symmetry.", "The crystal lies 101 meV per atom above another structure of this formula, one built by analogy with a form of Ti₃NbAl₂, in space group P-3m1.", "Spins are opposed in all of the V–V pairs at 3.00 Å and in none at 3.23 Å. The spins form alternating (101) layers, 2.9 Å apart.", "This is the lowest state found from ten collinear starts. The list's distances and energies, per V, are from rougher runs with fewer k-points, on the structure relaxed from parallel spins. With the two compared states relaxed and with the full k-points, this state lies 38 meV per V below parallel spins. The order that is lowest in the list ends 8.4 meV per V above this one. The list leaves out further states, from +5.3 up.", "By our own fit to the orders' energies, the couplings compete. So a non-collinear order, which this search leaves out, may be lower.", "This order ends lower than in the list, after a relaxation that strains the crystal by up to 4.7%."]}}